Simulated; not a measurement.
{"formula": "K5Na(S2O6)2Cl2", "space_group": "P4/mnc", "property": "electric field gradients and quadrupole couplings", "method": {"name": "r²SCAN", "program": "dft", "known_error": "In our tests on 74 crystals, 83 quadrupole couplings of various elements lay typically 10% from the measured ones, and within 25% four times in five, though small ones can be far off."}, "notes": ["The gradients are for atoms at rest. Vzz is the tensor's principal value of largest size. A coupling is the size of eQVzz/h, for the isotope's tabulated quadrupole moment Q (Stone, IAEA, INDC(NDS)-0833, 2021). A site's number counts its element's sites in the structure's order.", "The remaining notes are on the crystal's structure and ground state.", "The gap in r²SCAN is typically 20 to 30% too narrow, by our tests."], "structure": {"cell": {"a": 8.511, "c": 11.563}, "sites": [["K", "2a", 0, 0, 0], ["K", "8g", 0.1843, 0.6843, 0.25], ["Na", "2b", 0, 0, 0.5], ["S", "8h", 0.1039, 0.4288, 0], ["Cl", "4e", 0, 0, 0.2644], ["O", "8h", 0.2299, 0.5451, 0], ["O", "16i", 0.0926, 0.3355, 0.1058]], "relaxed_in": "r²SCAN", "starting_structure": "a calculated one from the Materials Project"}, "values": {"sites": {"K1": {"Vzz_1e21_V_per_m2": -3.01, "asymmetry": 0.0, "isotope": "39K", "quadrupole_coupling_size_MHz": 4.39, "highest_NQR_line_MHz": 2.2}, "K2": {"Vzz_1e21_V_per_m2": -1.36, "asymmetry": 0.24, "isotope": "39K", "quadrupole_coupling_size_MHz": 1.98, "highest_NQR_line_MHz": 0.999}, "Na": {"Vzz_1e21_V_per_m2": 0.173, "asymmetry": 0.0, "isotope": "23Na", "quadrupole_coupling_size_MHz": 0.436, "highest_NQR_line_MHz": 0.218}, "S": {"Vzz_1e21_V_per_m2": -0.37, "asymmetry": 0.11, "isotope": "33S", "quadrupole_coupling_size_MHz": 0.623, "highest_NQR_line_MHz": 0.312}, "Cl": {"Vzz_1e21_V_per_m2": 0.3, "asymmetry": 0.0, "Vzz_axis": "along c (towards a neighbouring Na)", "isotope": "35Cl", "quadrupole_coupling_size_MHz": 0.6, "highest_NQR_line_MHz": 0.3}, "O1": {"Vzz_1e21_V_per_m2": 12.0, "asymmetry": 0.24, "isotope": "17O", "quadrupole_coupling_size_MHz": 7.44, "highest_NQR_line_MHz": 2.21}, "O2": {"Vzz_1e21_V_per_m2": 12.0, "asymmetry": 0.29, "isotope": "17O", "quadrupole_coupling_size_MHz": 7.44, "highest_NQR_line_MHz": 2.2}}}, "ground_state": {"method": "r²SCAN", "program": "dft", "energy_above_hull_meV_per_atom": 18, "magnetic_order": "none"}, "notes_on_the_results": {"notes": ["By Löwdin's projections, Cl's p orbital along the axis of Vzz holds 1.93 electrons, and the two across it 1.94 each on average. These counts move charge from anions to cations, so they compare only between sites with like neighbours, and to about 0.03 electron. In our tests an imbalance of under 0.2 electron followed the gradient poorly."]}, "run_times": {"this_property": ["r²SCAN single point with electric field gradients (48 atoms, 54 k-points): 17 s on 16 vCPUs (AMD EPYC).", "r²SCAN single point (48 atoms, 54 k-points): 21 s on 16 vCPUs (AMD EPYC).", "Together these used 10 vCPU-minutes."]}}